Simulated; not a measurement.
{"formula": "Na2CuAs", "space_group": "Cmcm", "property": "orbital make-up of the electronic states", "method": {"name": "r²SCAN, with Löwdin's projections of the states", "program": "our DFT code", "known_error": "In our tests on 61 crystals, our DFT code and VASP agreed within 0.05 eV on a centre and 1 point on a share nine times in ten, but another choice of orbitals often changes a share by 10 to 60% of itself, and typically moves a centre by 0.1 eV, or by 0.3 for an early metal's d and 0.7 for a metal's p."}, "notes": ["Our DFT code projects the states on free atoms' orbitals, made orthogonal by Löwdin's method, and our own script averages over energy, so counts and shares are approximate.", "A shell's centre is the mean energy of the middle 80% of its filled states, over all its element's atoms, and its marks are the means around their 10% and 90% points. Its count includes its share of the bonds, so a formally empty shell has one too.", "Energies are from the valence-band top, and states are counted down to −12 eV, or −17 for As 4s and As 4p. A shell may have gaps between its marks, so its centre is a mean and needn't be a level. Weight in a distant band can pull a mark far out, and the centre too.", "The shares of the highest filled and the lowest empty state are means over any states that are degenerate with them. Those within 0.3 eV can differ, since a flatter band nearby can outweigh that state."], "caution": "Some of these results are doubtful; see the notes after them.", "structure": {"cell": {"a": 8.806, "b": 7.154, "c": 5.255}, "sites": [["Na", "8g", 0.1741, 0.3545, 0.25], ["Cu", "4a", 0, 0, 0], ["As", "4c", 0, 0.7324, 0.25]], "relaxed_in": "r²SCAN", "starting_structure": "a calculated one from the Materials Project"}, "values": {"filled_shells": {"Cu 3d": {"electrons_per_atom": 9.8, "centre_eV": -2.38, "lower_mark_eV": -3.3, "upper_mark_eV": -1.4}, "As 4s": {"electrons_per_atom": 1.7, "centre_eV": -10.37, "lower_mark_eV": -10.7, "upper_mark_eV": -7.1}, "As 4p": {"electrons_per_atom": 4.6, "centre_eV": -2.02, "lower_mark_eV": -3.9, "upper_mark_eV": -0.6}}, "shares_within_0.3_eV_of_the_valence_band_top_percent": {"As 4p": 53, "Cu 3d": 37, "the rest": 11}, "shares_within_0.3_eV_of_the_conduction_band_bottom_percent": {"As 4p": 6, "As 4s": 1, "Cu 3d": 1, "the rest": 92}, "shares_of_the_highest_filled_state_percent": {"As 4p": 78, "Cu 3d": 19, "the rest": 3}, "shares_of_the_lowest_empty_state_percent": {"As 4p": 3, "the rest": 97}}, "ground_state": {"method": "r²SCAN", "program": "our DFT code", "energy_above_hull_meV_per_atom": 0, "magnetic_order": "none"}, "notes_on_the_results": {"notes": ["The rest of the states lies in shells that aren't named, such as most elements' outer s, or in no orbital, as between the atoms. At the conduction-band bottom it is so large that the named shells are a poor description. Most metals' empty p shells aren't projected on, so their neighbours' counts and shares take in part of that weight.", "The remaining notes are on the crystal's structure and ground state.", "At its size, the gap in r²SCAN is typically 20 to 40% too narrow, by our tests, and can be under half the real one."]}, "run_times": {"this_property": ["Our DFT code, r²SCAN single point with density of states (8 atoms, 6×6×6 k-mesh, 1,100-point k-mesh for the density of states): 12 s on 16 vCPUs (AMD EPYC)."]}}